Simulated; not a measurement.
{"formula": "HfCr6Ga6", "space_group": "Imm2", "property": "orbital make-up of the electronic states", "method": {"name": "r²SCAN, with Löwdin's projections of the states", "program": "our DFT code", "known_error": "In our tests on 61 crystals, our DFT code and VASP agreed within 0.05 eV on a centre and 1 point on a share nine times in ten, but another choice of orbitals often changes a share by 10 to 60% of itself, and typically moves a centre by 0.1 eV, or by 0.3 for an early metal's d and 0.7 for a metal's p."}, "notes": ["Our DFT code projects the states on free atoms' orbitals, made orthogonal by Löwdin's method, and our own script averages over energy, so counts and shares are approximate.", "A shell's centre is the mean energy of the middle 80% of its filled states, over all its element's atoms, and its marks are the means around their 10% and 90% points. Its count includes its share of the bonds, so a formally empty shell has one too.", "Energies are from the Fermi level, and states are counted down to −17 eV. A shell may have gaps between its marks, so its centre is a mean and needn't be a level. Weight in a distant band can pull a mark far out, and the centre too.", "Densities of states are of both spins, and are converged to about 5%, except beside narrow peaks and in dips. Those at the Fermi level are averaged over about 0.1 eV, so beside a steep edge they take in its tail.", "The rest of the states lies in shells that aren't named, such as most elements' outer s, or in no orbital, as between the atoms. Most metals' empty p shells aren't projected on, so their neighbours' counts and shares take in part of that weight.", "These states are calculated without spin–orbit coupling, which would split Hf 5d.", "The remaining notes are on the crystal's structure and ground state.", "r²SCAN puts the magnetic metals Cr, Fe and Co too low in energy beside many of their compounds, so one that has been made can seem unstable, most of all where that element is among its competing phases.", "r²SCAN can give a metal moments that are too large, or that the real one lacks, and can choose the wrong order.", "r²SCAN's large moments on Cr made several metals' volumes over 5% too large in our tests."], "structure": {"cell": {"a": 8.618, "b": 8.987, "c": 5.204}, "sites": [["Hf", "2a", 0, 0, 0], ["Cr", "4c", 0.244, 0, 0.4614], ["Cr", "8e", 0.2439, 0.2591, 0.7597], ["Ga", "4c", 0.3313, 0, 0.9713], ["Ga", "4d", 0, 0.168, 0.4964], ["Ga", "4d", 0, 0.3391, 0.0332]], "relaxed_in": "r²SCAN", "starting_structure": "a calculated one from the Alexandria database"}, "values": {"filled_shells": {"Hf 5d": {"electrons_per_atom": 3.0, "centre_eV": -2.34, "lower_mark_eV": -6.3, "upper_mark_eV": -0.5}, "Cr 3d": {"electrons_per_atom": 5.0, "centre_eV": -2.19, "lower_mark_eV": -4.2, "upper_mark_eV": -0.8}, "Ga 4s": {"electrons_per_atom": 1.1, "centre_eV": -6.6, "lower_mark_eV": -9.3, "upper_mark_eV": -2.4}, "Ga 4p": {"electrons_per_atom": 2.3, "centre_eV": -3.16, "lower_mark_eV": -7.5, "upper_mark_eV": -0.8}}, "states_at_the_fermi_level_per_eV_per_atom": 0.44, "mean_states_per_eV_per_atom_in_ranges_from_the_fermi_level": {"−1.5 to 0 eV": 0.67, "−0.3 to 0 eV": 0.41, "0 to 0.3 eV": 0.5, "0 to 1.5 eV": 0.58}, "shares_at_the_fermi_level_percent": {"Cr 3d": 58, "Ga 4p": 22, "Hf 5d": 9, "Ga 4s": 5, "the rest": 6}, "states_at_the_fermi_level_per_eV_per_atom_of_its_element": {"Hf 5d": 0.5, "Cr 3d": 0.55, "Ga 4s": 0.05, "Ga 4p": 0.21}}, "ground_state": {"method": "r²SCAN", "program": "our DFT code", "energy_above_hull_meV_per_atom": 97, "magnetic_order": "antiferromagnetic"}, "notes_on_the_results": {"notes": ["Within 1.5 eV of the Fermi level the density of states, per eV and atom and averaged over about 0.1 eV, is highest (1.03) at +1.45 eV. Within 1.5 eV of the Fermi level it is lowest (0.39) at −0.25 eV.", "The remaining notes are on the crystal's structure and ground state.", "The crystal's relaxation began in space group Immm with 13 atoms in the primitive cell, and didn't keep that symmetry."]}, "run_times": {"this_property": ["Our DFT code, r²SCAN single point with density of states (26 atoms, 112 k-points, 832-point k-mesh for the density of states, spin-polarised): 16 min on 16 vCPUs (Intel Xeon)."]}}